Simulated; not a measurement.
{"film": "amorphous Ga–Zn oxide (Ga:Zn = 1:2)", "defect": "an added H₂ molecule", "series": "H₂ molecules in amorphous Ga–Zn oxide (Ga:Zn = 1:2), from site to site", "method": "Plane-wave PAW DFT in our DFT code, at the one k-point (¼, ¼, ¼) and at the film's own fixed lattice. r²SCAN found the structures, with the middle of a smooth cutoff at 330 eV in the searches and then at 540 eV. HSE06, DD-PBE0 and HISS are single points at those structures, at 510 eV. DD-PBE0 has 1/ε∞ = 0.302 of exact exchange, by the film's calculated ε∞, and HISS is a double range-separated hybrid. An even number of electrons was relaxed without spin, and then tested for a lower magnetic state in r²SCAN, but in the hybrids only at saddles with a narrow gap. \"HSE06, relaxed\" is no single point, but has each structure converged again in HSE06. At each charge DFT relaxed starting structures about the site, and for a full shell that stayed there a learned potential proposed more. The lowest form at the site was taken, which needn't be the lowest in the cell. Where hops were searched, it then settled, step by step, into any lower minimum that it reaches with its electrons kept, either over less than 0.2 eV or, if that minimum is no hop away, by a way no higher than its lowest hop. Values are for the settled form unless they say otherwise. Only intact H₂ was searched, and a split pair may lie lower. Its turning is treated as a harmonic vibration, which is crude in a wide void. A formation energy has the Fermi level at the conduction edge, counts O from ½O₂ and H from ½H₂ at rest, and has Kumagai and Oba's correction for a charge's images. A level (q/q′) is the Fermi level at which those charges tie. Levels are counted from the same method's conduction edge in the perfect cell, with its atoms at rest, so a negative one is in the gap and a positive one in the band. That edge is at Γ, from a 2×2×2 mesh. Electrons that spread over more than a quarter of the atoms are the band's, and give no value. Atoms' shares and charges, lengths and harmonic wavenumbers are r²SCAN's. A free energy adds the ideal gas and three modes for each atom that comes or goes, and no other change in the film's vibrations or edges. To see whether the glass itself had relaxed, each full shell's form was undone, with any missing O put back in the best of up to 25 holes. A form one hop away wasn't, and may include such a gain. It's the end of one of the lowest few hops, and others may end lower. In, Ga and Zn count as bonded to O within 2.65, 2.35 and 2.5 Å, and to H within 2.45, 2.2 and 2.25. A bond to O is broken or made if it passes that by 0.15 Å on both sides. Coordinates are in Å from the O, the vacant site, the H or the middle of two H.", "film's_making": "The film is modelled by 7 cubic, periodic and stoichiometric cells of 156 atoms, with no surface and no hydrogen of their own. A learned potential cooled each from a melt, at 30 K/ps from 1,900 to 700 K, at no pressure. Most compositions were cooled more slowly, but those like this one then tend to crystallise. 1 more of this film's cells was dropped for beginning to crystallise. r²SCAN relaxed the cells to zero pressure, though a cube keeps a shear stress of about 1 GPa, and aged them: it put a vacancy (neutral, and +2) or a proton at each O, or a hydride beside each metal atom, relaxed, undid that and relaxed again, and kept any form that was over 0.04 eV lower with no O–O or metal–metal bond. A wider search can still find lower ones. A sputtered or ALD film isn't made so, and its structure may differ.", "known_errors": "At 34 sites r²SCAN's search was repeated with twice the effort and another seed. Of their 60 forms, 49 kept their energy within 0.05 eV. Seven came out lower, by up to 0.4 eV (about 30% of r²SCAN's gap), and four higher, by up to 0.75. Forms in five compositions were relaxed again in cells eight times as large, in r²SCAN at the lower cutoff and with no new search. Some bare vacancies then gave their electrons to the band, and fell by 0.4 to 1.5 eV (30% of r²SCAN's gap or more), so the small cell can hold forms that a film wouldn't. They were all three neutral ones whose filled level lay within 0.3 eV of the conduction edge, three of 13 from there to 0.7, and seven of nine at +1 within 0.6, but none of 13 deeper forms. With electrons kept at the defect, 39 levels moved by 0.05 eV (root mean square; 4% of that gap), and 81 formation energies by 0.06, but 20 others, in which more than five atoms move over 0.5 Å, by 0.18 (15%). At the same structures, 16 r²SCAN levels differed in VASP by 0.04 eV, and 40 formation energies by 0.07 (root mean squares; 3 and 5% of the gap). From each method's conduction edge, 29 levels lay on average 0.57 eV higher in r²SCAN than in the RPA with G₀W₀'s edge, and 0.40 higher in HSE06 (19 and 14% of G₀W₀'s gap). DD-PBE0's and HISS's differed from the RPA's by 2 and 5% of it (root mean squares), though their gaps are 17% wider.", "lab_check": "We found no measured energy of H₂ in such a film, so that is unchecked. In crystalline ZnO, r²SCAN's harmonic H–H stretch was 1.4% under the one that measured lines imply.", "cell": {"atoms": "Ga24 Zn48 O84", "side_Å": 12.54, "film's_density_g/cm³": 5.14}, "site": "cell 6, site 88, an O that was chosen beside its cell's widest void", "cell's_gap_eV": {"r²SCAN": 1.54, "HSE06": 2.76, "DD-PBE0": 3.98, "HISS": 3.66, "HSE06, relaxed": 2.77}, "charges": [{"charge": "0", "starting_structures": "33, of which 5 went to another place or bonding", "hydrogen_is": "H₂", "hydrogen": [{"nearest_O_Å": 2.615, "other_H_Å": 0.747, "Bader_charge_e": -0.01}, {"nearest_O_Å": 2.47, "other_H_Å": 0.747, "Bader_charge_e": 0.0}], "from_the_chosen_site_Å": 2.87, "film's_change": {"furthest_move": "O by 0.07 Å"}, "atoms_within_3.5_Å_xyz": "H 0.21 0.02 -0.31; H -0.21 -0.02 0.31; O -0.90 1.00 2.45; O 1.41 -1.68 -1.88; Ga 0.08 -2.71 -1.08; Ga -1.29 2.36 1.33; O -0.01 3.04 0.23; O 0.04 -3.00 0.77; O -1.67 -2.36 -1.40; Zn 0.85 0.47 3.12; O 2.71 -1.72 0.77; Zn 3.22 0.16 1.00; O -2.75 1.99 0.29; Ga 1.49 -2.52 1.82; O -2.66 0.31 -2.23", "H's_wavenumbers_cm⁻¹": [4330, 407, 341, 264, 221, 131], "formation_energy_eV": {"r²SCAN": -0.03, "HSE06": 0.07, "DD-PBE0": 0.06, "HISS": 0.04, "HSE06, relaxed": 0.07}, "a_lower_form_one_hop_away": {"hop": "from H₂ to one H on metal and a hydroxyl", "barrier_in_r²SCAN_eV": 0.35, "formation_energy_eV": {"r²SCAN": -0.43, "HSE06": -0.38, "DD-PBE0": -0.43, "HISS": -0.48, "HSE06, relaxed": -0.39}}, "to_add_for_a_free_energy_eV": {"for its H, against 0.05 bar of H₂": {"100 °C": 0.51, "250 °C": 0.69, "400 °C": 0.87}}}], "note_on_the_runs": "A run of rough relaxations has up to four, with the time of all and the steps of the longest.", "run_times": ["rough r²SCAN relaxations of a search, in our DFT code, 11 runs (156 to 158 atoms): 64 to 1,404 s each on 4 vCPUs (AMD EPYC, Intel Xeon).", "relaxations with a learned potential, and not DFT (158 atoms): 4 s on one shared H100.", "r²SCAN relaxation and single point, in our DFT code, 2 runs (156 to 158 atoms): 195 to 351 s each on 8 vCPUs (Intel Xeon).", "single points in HSE06, DD-PBE0, HISS, with the search for lower states, in our DFT code, 2 runs (156 to 158 atoms): 41 to 42 s each on one H100.", "HSE06 relaxation and single point, in our DFT code, 2 runs (156 to 158 atoms): 20 to 32 s each on one H100.", "r²SCAN force constants by finite differences, in our DFT code (158 atoms): 1,162 s on 8 vCPUs (Intel Xeon).", "the molecule H₂ in each method, in our DFT code (2 atoms): 42 s on one H200.", "single points in r²SCAN, HSE06, DD-PBE0, HISS, with the search for lower states, in our DFT code (156 atoms): 105 s on one H100.", "single points in HSE06, with the search for lower states, in our DFT code (156 atoms): 33 s on one H100."]}